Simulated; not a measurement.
{"film": "amorphous SiO₂ of ordinary density, built by bond switching", "guest": "Os", "method": "Plane-wave PAW DFT in our DFT code, at Γ, in fixed periodic cells with one added atom of the guest. Many starts were proposed by a learned potential, and r²SCAN found every structure here, with a cutoff of 330 eV, coarse grids and a held total spin. Energies are single points at those structures, with a free spin and the program's search for lower electronic states, in r²SCAN, r²SCAN+rVV10 and PBEsol at 570 eV, and in HSE06 and DD-PBE0 at 510 eV. (The cutoffs are smooth, and the program's warnings quote their upper ends, 10% higher.) Another method may prefer another site, spin or path than r²SCAN's. DD-PBE0 is PBE0 with 1/ε∞ of exact exchange, here 0.47. A full shell with a wide gap was tested for a magnetic state only in r²SCAN. There is no spin–orbit coupling, and no thermal or zero-point term. A cell's highest filled and lowest empty Kohn–Sham levels are given where they lie at the guest, shifted for its images, which can put them outside the gap.", "cells": "The film is modelled by 5 periodic cells, with no surface, which were chosen from 12 for a low energy and a wide gap. Each was built from chosen groups, with no dangling bond, by Wooten, Winer and Weaire's bond switching on our own rough springs, at a chosen 2.2 g/cm³, so its chemistry is assumed, and a deposited film has more defects. The learned potential PET-MAD-S 1.6 then relaxed each, with or without a brief anneal, and kept whichever of 50 or more local disturbances lowered it, and r²SCAN+rVV10 relaxed it to zero stress. This record uses 2 of them.", "check_against_measurements": "We found no measured energy of solution or charge level to check these against. Ten ions' bonds in silica, two silicate glasses and As₂Se₃ were a mean of 3.7% from those in X-ray absorption, and mostly too long, which missed our mark of 3%. The measured ions have compensating charges nearby, which these lack, and six are in a glass of another composition.", "known_errors": "Cells scatter by a median 0.14 eV, and in 10 trials another seed's first search moved the stablest energy by a mean of 0.15 eV (each about 6% of a typical one), and at worst by 0.65 eV. In cells four times as large, 9 energies at charge +1 moved by a mean of 0.02 eV (about 1%), 16 at +2 by 0.10 eV (2%), and 10 at higher charges by 0.25 eV (5%), and at worst by 0.53 eV. About a tenth of charged sites have a potential that is centred away from the guest, and can be further off. VASP's r²SCAN, at the same structures, differed from 21 energies of solution by a mean of 0.04 eV (1.5%). A search twice as hard found a site over 0.1 eV lower for 16 of 81 charges, and ended that much higher for 3. Real films have rarer and deeper sites, and other defects, than a few small cells do, and their density may differ.", "film_alone": {"atoms_in_a_cell": {"Si": 36, "O": 72}, "density_g_per_cm3": 2.27, "r²SCAN_permittivity_at_Γ_as_a_median_of_three_cells": {"static": 3.81, "optical": 2.13}, "gap_at_Γ_eV": {"r²SCAN": 6.45, "r²SCAN+rVV10": 6.32, "PBEsol": 5.72, "HSE06": 7.55, "DD-PBE0": 10.63}}, "definitions": "An energy of solution is that of moving one atom from its own crystal (hcp Os, relaxed in each semilocal method on a dense mesh), or from the vacuum, to the lowest site found in a cell. Any electrons go to or from the middle of that method's gap. A real contact sets another Fermi level, and each eV higher adds the charge × 1 eV, so a negative energy needn't mean that the metal dissolves. A charge is the whole cell's, and needn't be the guest's oxidation state. Its images are corrected by Kumagai and Oba's scheme. Charges from −1 to +3 were tried. A learned potential relaxed over 100 starts in a cell, in its voids and its bonds, and at each charge r²SCAN relaxed the lowest few and some others. The guest replaces no atom, so a slow reaction with the film could end lower. A charge has values only if r²SCAN leaves no loose electron, hole or spin in the film in at least half of the cells, though the film's own bonds may take up or give a pair of electrons. A level under 0 or over the gap lies in a band. Two of the film's atoms count as bonded up to 0.33 Å over their covalent radii's sum, unless both are Si, Ge, B or P and they share two or more N, O or C neighbours. A bond is listed as broken or made only if their distance also changes by over 0.5 Å, and a metal's contacts with metals, Si or Ge aren't listed.", "stablest_charge_at_mid-gap": {"r²SCAN": "0", "r²SCAN+rVV10": "0", "PBEsol": "0", "HSE06": "+1", "DD-PBE0": "+1"}, "its_mean_energy_of_solution_eV": {"from_its_crystal": {"r²SCAN": 6.03, "r²SCAN+rVV10": 6.1, "PBEsol": 6.46}, "from_the_free_atom": {"r²SCAN": -2.05, "r²SCAN+rVV10": -2.46, "PBEsol": -3.01, "HSE06": -1.48, "DD-PBE0": -1.57}}, "references'_moments_μB": {"the_free_atom": 4.0}, "mean_charge_levels_over_the_valence_edge_eV": {"r²SCAN": {"+3/+2": -0.16, "+2/+1": 1.16, "+1/0": 2.87, "0/−1": 4.55}, "r²SCAN+rVV10": {"+3/+2": -0.13, "+2/+1": 1.17, "+1/0": 2.85, "0/−1": 4.55}, "PBEsol": {"+3/+2": -0.26, "+2/+1": 0.98, "+1/0": 2.23, "0/−1": 3.86}, "HSE06": {"+3/+2": 0.57, "+2/+1": 2.19, "+1/0": 3.84, "0/−1": 5.35}, "DD-PBE0": {"+3/+2": 2.18, "+2/+1": 4.24, "+1/0": 6.07, "0/−1": 7.46}}, "methods_agree_on": {"the_stablest_charge": false, "the_sign_from_its_crystal": true, "the_sign_from_the_free_atom": true}, "by_charge": {"−1": {"mean_from_its_crystal_eV": {"r²SCAN": 7.36, "r²SCAN+rVV10": 7.49, "PBEsol": 7.46}, "mean_from_the_free_atom_eV": {"r²SCAN": -0.73, "r²SCAN+rVV10": -1.07, "PBEsol": -2.01, "HSE06": 0.16, "DD-PBE0": 1.33}, "r²SCAN_lowest_sites": {"cell 1": {"from_its_crystal_eV": 7.32, "charge_correction_in_that_eV": 0.41, "film's_bonds_changed": {"broken": {"Si–O": 2}}, "neighbours_Å": "O 1.98, O 1.99, Si 2.27, Si 2.34", "guest's_Bader_charge_e": -0.46, "cell's_moment_μB": 1.0, "guest's_Hirshfeld_moment_μB": 0.76, "highest_filled_level": {"over_the_film's_valence_edge_eV": 4.54, "share_on_the_guest": 0.64}, "lowest_empty_level": {"over_the_film's_valence_edge_eV": 5.55, "share_on_the_guest": 0.65}, "atoms_within_3.6_Å_of_the_guest_xyz": "O -1.41 -0.24 -1.38; O 0.66 0.36 1.84; Si 0.58 -2.06 -0.74; Si 1.92 1.27 -0.41; O -1.12 2.64 -0.27; O 1.25 2.16 -1.66; Si 1.14 -0.90 2.69; Si -0.31 2.65 -1.72; O 0.70 -3.20 0.46; O 1.95 -2.14 -1.64; O -0.51 -2.82 -1.72; Si -2.00 0.45 -2.68; O -0.01 -2.02 2.79; O 2.36 2.43 0.69; O 3.41 0.62 -0.72"}, "cell 2": {"from_its_crystal_eV": 7.4, "charge_correction_in_that_eV": 0.43, "film's_bonds_changed": {"broken": {"Si–O": 1}}, "neighbours_Å": "O 1.97, O 2.16, Si 2.22, Si 2.42, O 2.59", "guest's_Bader_charge_e": -0.58, "cell's_moment_μB": 1.0, "guest's_Hirshfeld_moment_μB": 0.87, "highest_filled_level": {"over_the_film's_valence_edge_eV": 4.94, "share_on_the_guest": 0.7}, "lowest_empty_level": {"over_the_film's_valence_edge_eV": 6.48, "share_on_the_guest": 0.75}, "atoms_within_3.6_Å_of_the_guest_xyz": "O -0.13 0.56 -1.89; O -0.43 -1.08 1.82; Si 2.09 -0.71 -0.26; Si 0.51 -2.22 0.82; O -2.53 -0.07 0.54; Si -2.04 -0.86 1.88; Si -1.26 -0.15 -2.75; O 2.17 -2.01 0.78; O -0.12 -3.11 -0.43; O 2.22 -1.43 -1.73; O 2.24 2.32 -0.75; O -2.74 0.08 -2.12; O 3.51 0.14 -0.14; Si -3.50 -0.26 -0.75"}}}, "0": {"mean_from_its_crystal_eV": {"r²SCAN": 6.03, "r²SCAN+rVV10": 6.1, "PBEsol": 6.46}, "mean_from_the_free_atom_eV": {"r²SCAN": -2.05, "r²SCAN+rVV10": -2.46, "PBEsol": -3.01, "HSE06": -1.41, "DD-PBE0": -0.82}, "r²SCAN_lowest_sites": {"cell 1": {"from_its_crystal_eV": 6.35, "film's_bonds_changed": {"broken": {"Si–O": 2}}, "neighbours_Å": "O 1.74, O 2.24, Si 2.31, Si 2.31, O 2.63", "guest's_Bader_charge_e": -0.33, "cell's_moment_μB": 2.0, "guest's_Hirshfeld_moment_μB": 1.2, "highest_filled_level": {"over_the_film's_valence_edge_eV": 2.76, "share_on_the_guest": 0.52}, "lowest_empty_level": {"over_the_film's_valence_edge_eV": 4.41, "share_on_the_guest": 0.55}, "atoms_within_3.6_Å_of_the_guest_xyz": "O -1.29 -0.29 1.13; O 1.44 0.07 -1.71; Si 0.22 2.29 0.20; Si 1.84 -0.45 1.33; O -0.91 -0.67 -2.38; O 2.88 -1.08 0.19; Si 0.58 -0.50 -3.01; O -1.24 2.89 0.67; Si 3.01 -0.25 -1.18; O 1.49 -1.59 2.41; O 1.32 2.83 1.26; O 0.64 3.16 -1.14; Si -2.37 0.12 -2.48; O 2.78 0.68 2.03; O -3.28 -0.29 -1.21"}, "cell 2": {"from_its_crystal_eV": 5.72, "film's_bonds_changed": {"broken": {"Si–O": 1}}, "neighbours_Å": "O 1.92, O 2.11, Si 2.22", "guest's_Bader_charge_e": 0.01, "cell's_moment_μB": 2.0, "guest's_Hirshfeld_moment_μB": 1.78, "highest_filled_level": {"over_the_film's_valence_edge_eV": 3.51, "share_on_the_guest": 0.68}, "lowest_empty_level": {"over_the_film's_valence_edge_eV": 4.48, "share_on_the_guest": 0.82}, "atoms_within_3.6_Å_of_the_guest_xyz": "O -1.25 -1.30 -0.65; O 1.55 1.40 0.29; Si 1.50 -1.56 0.51; O -0.23 2.98 -0.86; O 2.97 -0.81 0.69; Si 2.91 0.77 1.02; O 1.63 -2.65 -0.69; Si 1.33 2.87 -0.45; Si -2.24 -1.42 -1.89; O 1.24 -2.54 1.80; O -1.23 -2.14 2.46; O -1.51 2.88 1.39"}}}, "+1": {"mean_from_its_crystal_eV": {"r²SCAN": 6.39, "r²SCAN+rVV10": 6.41, "PBEsol": 7.09}, "mean_from_the_free_atom_eV": {"r²SCAN": -1.7, "r²SCAN+rVV10": -2.15, "PBEsol": -2.38, "HSE06": -1.48, "DD-PBE0": -1.57}, "r²SCAN_lowest_sites": {"cell 1": {"from_its_crystal_eV": 6.81, "charge_correction_in_that_eV": 0.41, "film's_bonds_changed": {"broken": {"Si–O": 1}}, "neighbours_Å": "O 1.85, O 2.04, Si 2.34, O 2.66", "guest's_Bader_charge_e": 0.54, "cell's_moment_μB": 3.0, "guest's_Hirshfeld_moment_μB": 2.41, "highest_filled_level": {"over_the_film's_valence_edge_eV": 0.61, "share_on_the_guest": 0.83}, "lowest_empty_level": {"over_the_film's_valence_edge_eV": 2.61, "share_on_the_guest": 0.77}, "atoms_within_3.6_Å_of_the_guest_xyz": "O -0.14 1.74 0.61; O 0.29 -1.91 -0.65; Si -1.13 -0.39 2.00; O 2.34 -1.13 0.59; Si 1.64 -2.52 0.19; Si -1.22 2.76 -0.09; O -2.20 1.87 -1.03; O -1.03 -1.99 2.31; O -0.33 0.32 3.19; O -2.63 0.20 1.97; Si -0.72 -2.76 -1.70; O -3.23 -0.60 -1.02; O -0.88 -1.76 -2.95"}, "cell 2": {"from_its_crystal_eV": 5.97, "charge_correction_in_that_eV": 0.41, "film's_bonds_changed": {"broken": {"Si–O": 1}}, "neighbours_Å": "O 1.83, O 2.05, Si 2.35", "guest's_Bader_charge_e": 0.58, "cell's_moment_μB": 3.0, "guest's_Hirshfeld_moment_μB": 2.45, "highest_filled_level": {"over_the_film's_valence_edge_eV": 0.53, "share_on_the_guest": 0.84}, "lowest_empty_level": {"over_the_film's_valence_edge_eV": 2.31, "share_on_the_guest": 0.86}, "atoms_within_3.6_Å_of_the_guest_xyz": "O -1.25 -1.19 -0.62; O 1.56 1.27 0.38; Si 1.51 -1.72 0.56; O -0.22 2.75 -0.76; Si 1.36 2.76 -0.37; O 2.92 -0.92 0.74; O 1.51 -2.72 -0.68; Si 2.96 0.66 1.11; Si -2.25 -1.54 -1.86; O 1.19 -2.64 1.83; O -1.50 2.76 1.47"}}}, "+2": {"mean_from_its_crystal_eV": {"r²SCAN": 8.45, "r²SCAN+rVV10": 8.4, "PBEsol": 8.96}, "mean_from_the_free_atom_eV": {"r²SCAN": 0.36, "r²SCAN+rVV10": -0.16, "PBEsol": -0.5, "HSE06": 0.11, "DD-PBE0": -0.5}, "r²SCAN_lowest_sites": {"cell 1": {"from_its_crystal_eV": 8.38, "charge_correction_in_that_eV": 1.61, "film's_bonds_changed": "none", "neighbours_Å": "O 2.07, O 2.08, O 2.11, O 2.11", "guest's_Bader_charge_e": 1.22, "cell's_moment_μB": 2.0, "guest's_Hirshfeld_moment_μB": 1.71, "highest_filled_level": {"over_the_film's_valence_edge_eV": 0.22, "share_on_the_guest": 0.79}, "lowest_empty_level": {"over_the_film's_valence_edge_eV": 1.67, "share_on_the_guest": 0.78}, "atoms_within_3.6_Å_of_the_guest_xyz": "O 0.88 -0.05 -1.87; O -1.80 -0.32 1.00; O -0.19 -1.95 -0.78; O 0.27 1.90 0.88; O -2.34 0.77 -1.36; Si 0.40 -1.61 -2.29; Si -2.74 0.85 0.20; Si 0.16 -3.13 0.34; O -0.85 -2.69 1.52; Si -2.27 -1.92 1.34; Si 0.92 1.33 -2.85; Si 1.72 2.22 1.70; O -2.33 2.30 0.72; Si -0.95 3.07 1.03; O -0.46 2.15 -2.58; O 1.72 -2.89 0.63; O 2.97 1.81 0.81"}, "cell 2": {"from_its_crystal_eV": 8.52, "charge_correction_in_that_eV": 1.65, "film's_bonds_changed": "none", "neighbours_Å": "O 2.01, O 2.02, O 2.13, O 2.16", "guest's_Bader_charge_e": 1.2, "cell's_moment_μB": 2.0, "guest's_Hirshfeld_moment_μB": 1.76, "highest_filled_level": {"over_the_film's_valence_edge_eV": -0.27, "share_on_the_guest": 0.86}, "lowest_empty_level": {"over_the_film's_valence_edge_eV": 1.37, "share_on_the_guest": 0.83}, "atoms_within_3.6_Å_of_the_guest_xyz": "O -1.05 -1.68 -0.32; O -0.48 1.00 -1.68; O 0.57 2.04 0.19; O 0.64 -1.56 1.35; Si -0.12 -2.79 0.51; Si -0.25 2.59 -1.21; Si -0.57 0.16 -3.16; Si -2.02 -1.90 -1.69; O -1.09 -1.34 -2.87; Si 0.52 2.87 1.71; Si 1.55 -1.42 2.77"}}}, "+3": {"mean_from_its_crystal_eV": {"r²SCAN": 11.83, "r²SCAN+rVV10": 11.69, "PBEsol": 12.08}, "mean_from_the_free_atom_eV": {"r²SCAN": 3.74, "r²SCAN+rVV10": 3.13, "PBEsol": 2.62, "HSE06": 3.31, "DD-PBE0": 2.63}, "r²SCAN_lowest_sites": {"cell 1": {"from_its_crystal_eV": 12.0, "charge_correction_in_that_eV": 3.62, "film's_bonds_changed": "none", "neighbours_Å": "O 2.02, O 2.03, O 2.04, O 2.05, O 2.46", "guest's_Bader_charge_e": 1.7, "cell's_moment_μB": 3.0, "guest's_Hirshfeld_moment_μB": 2.4, "highest_filled_level": {"over_the_film's_valence_edge_eV": -2.14, "share_on_the_guest": 0.72}, "lowest_empty_level": {"over_the_film's_valence_edge_eV": -1.08, "share_on_the_guest": 0.74}, "atoms_within_3.6_Å_of_the_guest_xyz": "O -0.06 -1.90 -0.68; O 0.89 -0.06 -1.82; O 0.33 1.80 0.92; O -1.71 -0.33 1.08; O -2.01 0.77 -1.19; Si -2.68 0.84 0.30; Si 0.50 -1.66 -2.25; O -0.73 -2.68 1.61; Si 0.26 -3.18 0.44; Si -2.18 -1.97 1.44; Si 1.03 1.32 -2.84; Si 1.80 2.17 1.77; O -2.29 2.29 0.85; Si -0.89 3.05 1.13; O -0.35 2.15 -2.62; O 1.82 -2.93 0.68"}, "cell 2": {"from_its_crystal_eV": 11.66, "charge_correction_in_that_eV": 3.22, "film's_bonds_changed": {"broken": {"Si–O": 1}, "made": {"Si–O": 1}}, "neighbours_Å": "O 1.86, O 2.09, O 2.16, O 2.17", "guest's_Bader_charge_e": 1.65, "cell's_moment_μB": 3.0, "guest's_Hirshfeld_moment_μB": 2.35, "highest_filled_level": {"over_the_film's_valence_edge_eV": -1.51, "share_on_the_guest": 0.82}, "lowest_empty_level": {"over_the_film's_valence_edge_eV": -0.16, "share_on_the_guest": 0.71}, "atoms_within_3.6_Å_of_the_guest_xyz": "O 0.41 -0.69 -1.68; O -1.22 -1.69 0.19; O -0.27 0.72 2.02; O 0.27 2.14 0.18; Si -0.60 2.33 1.62; Si -0.67 -2.58 1.54; O 0.91 -2.70 1.21; Si -2.51 -1.70 -0.94; Si -0.32 -1.66 -2.85; Si 0.42 3.03 -1.29; O -0.98 -1.58 2.77; O 1.66 2.25 -1.95; O -3.36 -0.38 -0.67; O -1.87 -1.62 -2.40; O -1.02 2.73 -1.89; Si -0.78 -0.12 3.42; O 3.41 0.65 -0.75; O -2.15 2.53 1.33"}}}}, "doubts": ["Some of these results are doubtful; see the notes after them."], "notes_on_the_results": {"doubts": ["At charge 0, the cells' sites rank quite differently in DD-PBE0 than in r²SCAN, so the mean there is probably too high, and its levels unsure."]}, "run_times": ["the guest's starting places, by geometry alone, 2 runs: 10 s each on 4 vCPUs (AMD EPYC 9755).", "relaxations with a learned potential, and not DFT, 20 runs (109 atoms): 5 to 28 s each on one shared H100.", "relaxations at each charge, in r²SCAN at the searches' cutoff, in our DFT code, 2 runs (109 atoms): 335 to 343 s each on one H100.", "single points in r²SCAN, then r²SCAN+rVV10, then PBEsol, with the search for lower states, in our DFT code, 12 runs (108 to 109 atoms): 51 to 493 s each on 8 vCPUs (AMD EPYC, AMD EPYC 9755).", "single points in HSE06, then DD-PBE0, with the search for lower states, in our DFT code, 2 runs (108 atoms): 14 to 21 s each on one H200.", "single points in HSE06, then DD-PBE0, with the search for lower states, in our DFT code, 10 runs (109 atoms): 38 to 65 s each on one H100.", "relaxations of the film with the guest taken out, in r²SCAN at the searches' cutoff, in our DFT code, 2 runs (108 atoms): 312 to 527 s each on 4 vCPUs (AMD EPYC 9755).", "single points in r²SCAN, with the search for lower states, in our DFT code, 2 runs (108 atoms): 80 to 155 s each on 8 vCPUs (AMD EPYC 9755).", "the free atom in r²SCAN, in our DFT code (1 atoms): 30 s on 8 vCPUs (AMD EPYC).", "the free atom in r²SCAN+rVV10, in our DFT code (1 atoms): 38 s on 8 vCPUs (AMD EPYC).", "the free atom in PBEsol, in our DFT code (1 atoms): 22 s on 8 vCPUs (AMD EPYC).", "the free atom in HSE06, in our DFT code (1 atoms): 49 s on 8 vCPUs (AMD EPYC).", "the free atom in DD-PBE0, in our DFT code (1 atoms): 134 s on 8 vCPUs (AMD EPYC 9755).", "the guest's own crystal, relaxed in r²SCAN, in our DFT code (2 atoms): 19 s on 8 vCPUs (AMD EPYC).", "the guest's own crystal, relaxed in r²SCAN+rVV10, in our DFT code (2 atoms): 22 s on 8 vCPUs (AMD EPYC).", "the guest's own crystal, relaxed in PBEsol, in our DFT code (2 atoms): 13 s on 8 vCPUs (AMD EPYC)."]}